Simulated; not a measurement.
{"formula": "LaEuPd4Si4", "space_group": "P4/mmm", "property": "electric field gradients and quadrupole couplings", "method": {"name": "r²SCAN", "program": "our DFT code", "known_error": "In our tests on 74 crystals, none a known magnet or with a U, 83 quadrupole couplings lay typically 10% from the measured ones, but small ones can be far off, and in four salts with nearly degenerate d orbitals Fe's Mössbauer splittings were mostly 1.6 to 3 times too large."}, "notes": ["The gradients are for atoms at rest. Vzz is the tensor's principal value of largest size. A coupling is the size of eQVzz/h, for the isotope's tabulated quadrupole moment Q (Stone, IAEA, INDC(NDS)-0833, 2021). A site's number counts its element's sites in the structure's order.", "Spin–orbit coupling is left out, which can move the gradients at and beside Eu. In our tests it moved some heavy elements' by next to nothing, and Bi's in Bi₂Se₃ by over half.", "The gradient at Pd is what is left of large parts that cancel. In our repeats of gradients over 0.3 × 10²¹ V/m² that passed our other checks, our DFT code's and VASP's sizes differed by over a quarter at 3 of 36 sites of Pd and 12 of 55 of Pt.", "We haven't compared a gradient at Eu with measurement, so the known error doesn't cover it.", "The gradients are those of the magnetic state, whose order, uneven filling of the orbitals or slight distortion can give a site a gradient or an asymmetry that the structure's symmetry forbids. Where it makes a site's atoms differ, the largest is given. An NQR line leaves out the hyperfine field of that order, which would split it.", "The remaining notes are on the crystal's structure and ground state.", "r²SCAN puts Eu's filled 4f levels too high, which narrows the gap of a compound of divalent Eu or closes it, and its volume can be 5% too small. It also binds trivalent Eu too weakly, by about 0.6 eV for each Eu atom beyond its usual error, in our test against measurement.", "r²SCAN can choose the wrong magnetic order in a metal."], "caution": "Some of these results are doubtful; see the notes after them.", "values": {"sites": {"La": {"Vzz_1e21_V_per_m2": 0.51, "asymmetry": 0.0, "Vzz_axis": "along c", "isotope": "139La", "quadrupole_coupling_size_MHz": 2.54, "highest_NQR_line_MHz": 0.544}, "Eu": {"Vzz_1e21_V_per_m2": -1.81, "asymmetry": 0.0, "isotope": "151Eu", "quadrupole_coupling_size_MHz": 39.5, "highest_NQR_line_MHz": 11.9}, "Pd": {"Vzz_1e21_V_per_m2": 1.29, "asymmetry": 0.46, "isotope": "105Pd", "quadrupole_coupling_size_MHz": 20.6, "highest_NQR_line_MHz": 5.96}, "Si1": {"Vzz_1e21_V_per_m2": 1.13, "asymmetry": 0.0}, "Si2": {"Vzz_1e21_V_per_m2": 2.0, "asymmetry": 0.0}}}, "structure": {"cell": {"a": 4.262, "c": 9.939}, "sites": [["La", "1a", 0, 0, 0], ["Eu", "1d", 0.5, 0.5, 0.5], ["Pd", "4i", 0, 0.5, 0.2522], ["Si", "2g", 0, 0, 0.3786], ["Si", "2h", 0.5, 0.5, 0.122]], "relaxed_in": "r²SCAN", "starting_structure": "a guess, made by putting other elements into another crystal's structure, and relaxing or resizing it with learned potentials"}, "ground_state": {"method": "r²SCAN", "program": "our DFT code", "energy_above_hull_meV_per_atom": 2, "magnetic_order": "antiferromagnetic"}, "notes_on_the_results": {"notes": ["At La, a coarser mesh of k-points changes the gradient by 21%.", "At Eu, Pd, Si1 and Si2, a coarser mesh of k-points may change the gradient by up to a quarter, or by 0.04 × 10²¹ V/m² where it is small."]}, "run_times": {"this_property": ["Our DFT code, r²SCAN single point with electric field gradients, 2 runs (20 atoms, spin-polarised): 4.0 min (512 k-points) and 4.5 min (256 k-points) on 16 vCPUs (Intel Xeon)."]}}